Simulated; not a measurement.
{"formula": "Co2Ga", "space_group": "Pnma", "property": "plasma frequency and Fermi velocity", "method": {"name": "r²SCAN", "program": "The DFT code and BoltzTraP2 26.3.1", "known_error": "In our tests on 28 metals, its plasma frequencies missed the measured ones by 13% in the median and were mostly too high, most of all in the magnets Fe and FeSn, at 1.7 and 2.6 times the measured."}, "notes": ["BoltzTraP2 interpolated the bands from 1612 irreducible k-points. The sums over the Fermi surface are at 300 K, without spin–orbit coupling. The plasma frequency is Drude's, unscreened. All electrons are taken to have one mean free path λ, which isn't calculated. Correlations that make electrons heavier are left out.", "These are the figures of the magnetic order that is given, and can change much with that order.", "The remaining notes are on the crystal's structure and ground state.", "r²SCAN puts the magnetic metals Cr, Fe and Co too low in energy beside many of their compounds, so one that has been made can seem unstable, most of all where that element is among its competing phases.", "r²SCAN can give a metal moments that are too large, or that the real one lacks, and can choose the wrong order."], "values": {"plasma_frequency_eV": 4.87, "rms_fermi_velocity_1e5_m_per_s": 5.58, "resistivity_times_mean_free_path_1e-16_ohm_m2": 14.4, "lowest_plasma_frequency_eV": 4.69, "highest_plasma_frequency_eV": 5.13, "resistivity_times_mean_free_path_along_best_axis_1e-16_ohm_m2": 12.9, "resistivity_times_mean_free_path_along_worst_axis_1e-16_ohm_m2": 16.0, "spin_polarisation_of_current_percent": 87}, "structure": {"cell": {"a": 5.107, "b": 3.682, "c": 7.61}, "sites": [["Co", "4c", 0.0926, 0.25, 0.2429], ["Co", "4c", 0.1405, 0.25, 0.5766], ["Ga", "4c", 0.1537, 0.25, 0.9056]], "relaxed_in": "r²SCAN", "starting_structure": "a calculated one from the Alexandria database"}, "ground_state": {"method": "r²SCAN", "program": "dft", "energy_above_hull_meV_per_atom": 62, "magnetic_order": "ferromagnetic"}, "notes_on_the_results": {"notes": ["The plasma frequency is 5.13 eV along c, 4.77 along b and 4.69 along a, with a root mean square of 4.87.", "The resistivity times λ is 12.9 × 10⁻¹⁶ Ω m² along b, 14.5 along c and 16.0 along a, with a harmonic mean of 14.4.", "The mean plasma frequency is 4.71 eV for the majority spin and 1.24 eV for the minority spin, which add in squares. In these sums the two spins have 0.17 and 0.18 states per eV and atom, with root-mean-square velocities of 7.72 and 1.99 × 10⁵ m/s. With one relaxation time, the current's spin polarisation is 87%, in favour of the majority spin."]}, "run_times": {"this_property": ["r²SCAN single point with band energies, 11 runs (12 atoms, 630 k-points, spin-polarised): from 29 s (bands at 105 k-points) to 69 s (bands at 320 k-points) on 16 vCPUs (AMD EPYC), summing to 8.3 min.", "BoltzTraP2, band interpolation and Boltzmann transport, 4 runs (12 atoms): from 22 s (15 bands, 105 irreducible k-points) to 41 s (16 bands, 1,612 irreducible k-points) on 4 vCPUs (AMD EPYC), summing to 1.9 min.", "Together these used 2.4 vCPU-hours."]}}